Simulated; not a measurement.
{"formula": "Sm5Pt2O12", "space_group": "C2/m", "property": "band gap", "method": {"name": "HSE06, without phonons or spin–orbit coupling", "program": "our DFT code", "known_error": "In our tests HSE06 and r²SCAN disagreed on which magnets are half-metals, as on Co₂MnSi and Co₂FeSi, and we have no test of one spin's gap against measurement."}, "notes": ["HSE06 exaggerates a metal's splitting of the spins, and can make a half-metal of one that really has no such gap, or no moments.", "The calculation keeps the crystal's symmetry, so it could miss a gap that needs orbitals or charges to order, or atoms to pair.", "Spin–orbit coupling, which is left out, can open a gap in a partly filled 4d or 5d shell.", "The remaining notes are on the crystal's structure and ground state.", "Sm is calculated as trivalent, with its 4f electrons held in the core, so their moment and levels are left out. Its PAW file is pslibrary's, regenerated with an added f projector that was set by agreement with VASP.", "Without a U, r²SCAN can turn an insulating oxide or halide with moments into a metal.", "The ground state's values with spin–orbit coupling are our DFT code's without it, plus the changes that VASP finds in r²SCAN, since our DFT code can't add it with our PAW files that hold 4f electrons in the core.", "r²SCAN can give a metal moments that are too large, or that the real one lacks, and can choose the wrong order."], "caution": "The crystal's structure or ground state is in some doubt; see the notes after the results.", "structure": {"cell": {"a": 12.642, "b": 6.029, "c": 7.363, "beta": 107.06}, "sites": [["Sm", "2a", 0, 0, 0], ["Sm", "4i", 0.3008, 0, 0.1405], ["Sm", "4i", 0.3048, 0, 0.6647], ["Pt", "4h", 0, 0.2475, 0.5], ["O", "4i", 0, 0, 0.3238], ["O", "4i", 0.5, 0, 0.6796], ["O", "8j", 0.152, 0.2488, 0.0742], ["O", "8j", 0.1642, 0.2624, 0.583]], "relaxed_in": "r²SCAN", "starting_structure": "a calculated one from the Alexandria database"}, "values": {"band_gap_eV": 0.0, "gap_of_one_spin_eV": 3.66, "sizes_of_the_largest_moments_within_atomic_spheres_μB": {"Pt": 0.2}}, "ground_state": {"method": "r²SCAN", "program": "our DFT code", "energy_above_hull_meV_per_atom": 4, "band_gap_eV": 0.0, "band_gap_with_spin_orbit_eV": 0.0, "magnetic_order_without_4f_moments": "ferromagnetic", "kind_of_order_is_decided_in_this_method": false}, "notes_on_the_results": {"notes": ["The bands touch, cross or nearly do, so any gap is under 0.05 eV.", "The band edges aren't followed once the gap has closed, so how far the bands overlap or have crossed is unknown.", "It is a half-metal in HSE06: the majority spin has a gap of 3.66 eV, with the Fermi level about 0.4 eV above the gap's lower edge.", "In r²SCAN it is a half-metal too.", "The remaining notes are on the crystal's structure and ground state.", "The magnetic order is undecided, since the lowest states are too close to rank with confidence.", "Spin–orbit coupling takes the ground state's density of states at the Fermi level from 0.29 to 0.39 per eV per atom."]}, "run_times": {"this_property": ["Our DFT code, HSE06 single point with band energies, 2 runs (19 atoms, 60 k-points, spin-polarised): 14 min (bands at 1 k-point) and 20 min (bands at 10 k-points) on 16 vCPUs (Intel Xeon).", "Our DFT code, PBEsol+U single point (19 atoms, 12 k-points, spin-polarised): 20 s on 4 vCPUs (Intel Xeon).", "Our DFT code, HSE06 single point (19 atoms, 60 k-points, spin-polarised): 18 min on 16 vCPUs (Intel Xeon).", "Together these used 14 vCPU-hours."]}}